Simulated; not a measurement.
{"formula": "RbCuInCl6", "space_group": "C2", "property": "effective masses", "method": {"name": "r²SCAN+rVV10 without spin–orbit coupling or phonons, as the bare bands' conductivity masses, averaged over each edge's carriers at 300 K", "program": "The DFT code and BoltzTraP2 26.3.1"}, "notes": ["A carrier's mass is the harmonic mean over directions.", "The distance to the next band is the least at one k-point, among the states within 0.1 eV of the edge.", "A density-of-states mass is that of one band with both spins which would hold as many carriers.", "Spin–orbit coupling on its heavy atoms can change the masses markedly.", "The moments are held in their order, which a real crystal may have lost at 300 K. Another order, even of nearly the same energy, can halve or double a heavy mass.", "Values are capped at 50 mₑ. A heavier mass is only rough, and the interpolation's noise can make it far too light.", "Coordinates of k are in the reciprocal axes of the conventional cell.", "The remaining notes are on the crystal's structure and ground state.", "Without a U, the gap in r²SCAN+rVV10 of a compound with moments on an open d shell can be several times too narrow.", "r²SCAN+rVV10 can choose the wrong magnetic order, or give one to a crystal that really has none."], "caution": "Some of these results are doubtful; see the notes after them.", "values": {"electron_mass_mₑ": 11, "electron_masses_by_direction_mₑ": {"at 5° from [101]": 8.4, "along b": 8.5, "along [10−1]": 24}, "electron_density_of_states_mass_mₑ": 6.4, "effective_density_of_conduction_states_at_300_K_per_cm3": 4.1e+20, "conduction_bottom_at": "zone-boundary point k = (0, 1, 0.5)", "distance_to_the_next_conduction_band_of_its_spin_eV": 2.61, "distance_to_the_conduction_bottom_of_the_other_spin_eV": 2.47, "hole_mass_mₑ": 19, "hole_masses_by_direction_mₑ": {"at 17° from a": 8.2, "at 17° from the normal to the ab plane": "over 50", "along b": "over 50"}, "hole_density_of_states_mass_mₑ": 9.3, "effective_density_of_valence_states_at_300_K_per_cm3": 7.1e+20, "valence_top_at": "zone-boundary point k = (0, 0, 0.5)", "distance_to_the_next_valence_band_of_its_spin_eV": 0.55, "distance_to_the_valence_top_of_the_other_spin_eV": 0.1}, "structure": {"cell": {"a": 6.741, "b": 10.624, "c": 7.212, "beta": 95.1}, "sites": [["Rb", "2a", 0, 0, 0], ["Cu", "2b", 0, 0.6942, 0.5], ["In", "2b", 0, 0.3488, 0.5], ["Cl", "4c", 0.1256, 0.5388, 0.697], ["Cl", "4c", 0.1812, 0.2114, 0.7292], ["Cl", "4c", 0.182, 0.844, 0.6726]], "relaxed_in": "r²SCAN+rVV10", "starting_structure": "a calculated one from the Alexandria database"}, "ground_state": {"method": "r²SCAN+rVV10", "program": "dft", "energy_above_hull_meV_per_atom": 36, "magnetic_order": "ferromagnetic", "kind_of_order_is_decided_in_this_method": false}, "notes_on_the_results": {"notes": ["Holes, whose edge lies at the zone-boundary point k = (0, 0, 0.5): 8.15 mₑ at 17° from a, 52 at 17° from the normal to the ab plane and 60 along b, with a harmonic mean of 18.9. Their density-of-states mass, that of one band with both spins which would hold as many carriers as all their valleys do, is 9.28 mₑ. At the edge's own wavevector, the next band of its spin lies 0.71 eV lower. Among the states within 0.1 eV of the edge, that vertical distance falls to about 0.55 eV. The other spin's edge lies about 0.10 eV lower.", "HSE06 puts the valence top at Γ, so the holes' masses may differ from these.", "The gap of these bands, 1.15 eV, is well under HSE06's, 2.93, but HSE06 can overstate the gaps of such compounds, so either may be the nearer.", "The remaining notes are on the crystal's structure and ground state.", "The magnetic order is undecided, since the lowest states are too close to rank with confidence.", "The gap depends on the order: in r²SCAN+rVV10 and on the same k-points, another state, with opposed spins and no net moment, has a gap that is 0.06 eV wider."], "on_the_method": {"known_error": "We have no test on magnets or on bands as narrow as its electrons' and holes', whose masses depend strongly on the functional, and whose real carriers often hop as small polarons."}}, "run_times": {"this_property": ["r²SCAN+rVV10 single point with band energies, 5 runs (9 atoms, 180 k-points, spin-polarised): from 11 s (bands at 67 k-points) to 56 s (bands at 320 k-points) on 16 vCPUs, summing to 2.1 min.", "BoltzTraP2, band interpolation and Boltzmann transport (9 atoms, 4 bands, 330 irreducible k-points): 3 s on 4 vCPUs (AMD EPYC).", "Together these used 35 vCPU-minutes."]}}